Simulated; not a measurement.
{"property": "core-level binding energies and their shifts (XPS)", "surface": "bare C54-TiSi₂(001)", "species": "AcOH (acetic acid), adsorbed whole. 1 of its O is bonded to 1 Ti of the surface; 1 of its O is bonded to 1 Si and 1 Ti of the surface; 1 of its C is bonded to 1 Si of the surface.", "structure_from": "r²SCAN+rVV10 in our DFT code relaxed it, after a search with a learned potential. It's the lowest structure found in which the adsorbate stays whole, and its reactions, which may lead lower, weren't searched for. In that functional it lies at -2.24 eV from the clean slab and the free adsorbate.", "series": ["Core levels after adsorption of the carboxylic acids, RCOOH, on bare C54-TiSi₂(001), changing the group R", "Core levels after adsorption of AcOH on bare silicides and aluminides, changing the compound"], "slab": "The slab was cut from the bulk crystal, with 4 atomic layers. The lowest 2 are held at the bulk's places. Here its cell has 32 Ti, 64 Si, 2 C, 2 O and 4 H in all, on 1.57 nm², which makes 0.64 of the added species per nm². This four-layer slab takes a slight (2×1) distortion, which is calculated and not a measured one. The clean face is metastable, as a rearranged form of a slab of 96 atoms lies about 1.1 eV lower in r²SCAN+rVV10.", "definition": "A binding energy is the energy that takes one electron out of that atom's core shell, with the other electrons relaxed and the nuclei held, as in the main line of an X-ray photoelectron spectrum (XPS). It counts from the Fermi level. For a shift from a gas, the clean face's work function is added. A shift is this line less the other, so that a positive one is a higher binding energy. Its initial-state part is the change in the depth of the shell's Kohn–Sham level without a hole, and its final-state part is the rest, which is negative where the hole is better screened. Satellites, multiplets and vibrations are left out.", "method": "Plane-wave PAW DFT in VASP 6.6.1, in r²SCAN, RPBE and PBEsol, all on that one structure, with a cutoff of 450 eV, real-space projectors, Gaussian smearing of 0.15 eV, a Γ-centred 3×3 mesh, and the Coulomb kernel cut off across the vacuum. The PAW files are Ti_sv, Si_GW, C, O and H. Each energy is the difference of two self-consistent total energies, with and without the hole (ΔSCF). The hole is spherical and has no spin, and the rest of the core is frozen. The runs have no spin. The electron goes to the Fermi level. Our own classical correction, for a charge and its mirror image with the calculated dipole, takes out the repulsion of the hole's periodic images. Charges are Bader's, from critic2, and count the hole's own. They're only a rough guide to a shift, since a hole makes its atom's basin swell, and the border between two atoms of one element moves easily. So a species' gain of Bader electrons overstates what the hole draws from the slab, most of all where its atom is bonded to the surface. A bond here is a distance within about 0.4 Å of the sum of two covalent radii.", "scale": "The calculation gives only differences, so each functional is made to match one measured line of each element, which no shift depends on: O 1s at 539.9 eV in H2O gas (as given by Ozaki et al., 2016); C 1s at 290.84 eV in CH4 gas (as given by Wang and Chong, 2025); Ti 2p3/2 at 453.8 eV from the Fermi level in titanium (as given by the X-Ray Data Booklet); Si 2p3/2 at 107.1 eV in SiH4 gas (our estimate from the 107.3 eV that Ozaki et al., 2016 give for Si 2p, which we take for the doublet's centre).", "known_errors": "Our lab check was on faces of metals, clean and with atoms or small molecules. r²SCAN missed 19 measured shifts of the substrate's own top atoms by 0.07 eV on average, or 20% of their mean size (RPBE by 0.06 eV and PBEsol by 0.06 eV), and by 0.1 at most, and had the right sign in 15 of the 15 of 0.2 eV or more. It missed 34 binding energies by 0.20 eV on average, or 0.05% (RPBE by 0.26 eV and PBEsol by 0.27 eV), and by 0.7 at most. In a change of those from one species or surface to another it missed by 0.29 eV, or 23% of the changes' mean size. That met our own marks. It had no case like this one, with such a species on this sort of substrate, so these values' errors may be larger. The scale of Ti is set in a metallic crystal, and carries over to other materials less well. On such scales r²SCAN's binding energies of gases were off from measurements by -0.1 to +0.1 eV for Sn, -1.2 to -0.3 eV for Ti, -1.1 to -0.3 eV for Cr, +0.3 to +0.4 eV for Fe and +0.2 to +0.9 eV for Co (at most 0.3%), and no other element was tested. A distance between such a line and another element's has that error too, and shifts between like compounds should be surer. On the molecules by which we chose the PAW files, r²SCAN's shifts differed on average from those of all-electron PySCF, whose whole core relaxes, by 0.03 eV for O (2%; 8 molecules; 0.05 eV in the final-state part alone), 0.05 eV for C (1%; 10 molecules; 0.03 eV in the final-state part alone), 0.09 eV for Ti (3%; 3 molecules; 0.10 eV in the final-state part alone) and 0.18 eV for Si (7%; 6 molecules; 0.11 eV in the final-state part alone). In tests on Al, Cu or Ru, a line moved by 0.02 eV on average and 0.07 at most with the holes twice as far apart, at the same coverage (6 holes, in PBEsol); by 0.01 eV on average and 0.02 at most with a finer k-mesh (6 holes, in PBEsol); by 0.04 eV on average and 0.14 at most with a cutoff of 600 eV and exact projectors (6 holes, in r²SCAN). At the top of a tall species the holes' distance moved one by 0.11 eV. No thicker slab of a metal was tested. No shift of a surface species from a free molecule was checked against measurements, and such a one also has the error of the face's vacuum level. The lines are for this coverage, and include the field of the species in the other cells. In three PBEsol tests outside metals, a quarter of the coverage moved a line by 0.14 to 0.37 eV, or 14 to 27% of the species' change to the vacuum level. A line also depends on its structure: bonds 0.02 Å shorter moved one molecule's Hf 4f by 0.22 eV.", "substrate": {"about": "Its own lines are of a hole in a supercell of 108 atoms of the bulk crystal, at the slab's calculated lattice. The scales' crystals have lattices of their own, so even a pure metal's line can differ a little from the one that sets its scale.", "binding_energy_eV": {"Ti 2p3/2": {"r²SCAN": 453.35, "RPBE": 453.39, "PBEsol": 453.36}, "Si 2p3/2": {"r²SCAN": 98.97, "RPBE": 99.08, "PBEsol": 99.16}}, "clean_face's_work_function_eV": {"r²SCAN": 3.76, "RPBE": 3.66, "PBEsol": 3.84}, "work_function_with_the_species_in_r²SCAN_eV": 3.47}, "lines": [{"line": "O 1s", "atom": "O1", "which_is": "O in AcOH, bonded to C, and to Si and Ti of the surface", "atoms_like_it_with_itself": 1, "bond_lengths_ang": {"C": [1.42], "surface Si": [1.83], "surface Ti": [2.29]}, "height_over_the_clean_face's_outermost_heavy_atom_ang": 1.5, "binding_energy_eV": {"r²SCAN": 532.08, "RPBE": 532.01, "PBEsol": 532.18}, "shifts": [{"from": "free AcOH's O bonded to C", "eV": {"RPBE": -2.42, "PBEsol": -2.24}, "initial-state_part_in_r²SCAN_eV": 1.25, "final-state_part_in_r²SCAN_eV": -3.6}], "in_r²SCAN": {"bader_charge_without_and_with_the_hole_e": [-1.36, -0.83], "species'_gain_of_bader_electrons_with_the_hole": 0.43, "correction_for_the_hole's_images_already_included_eV": -0.01}}, {"line": "C 1s", "atom": "C2", "which_is": "C in AcOH, bonded to 2 O and C, and to Si of the surface", "atoms_like_it_with_itself": 1, "bond_lengths_ang": {"O": [1.42, 1.48], "C": [1.5], "surface Si": [1.98]}, "height_over_the_clean_face's_outermost_heavy_atom_ang": 1.7, "binding_energy_eV": {"r²SCAN": 287.28, "RPBE": 287.18, "PBEsol": 287.31}, "shifts": [{"from": "free AcOH's C bonded to 2 O and C", "eV": {"r²SCAN": -4.22, "RPBE": -4.13, "PBEsol": -4.01}, "initial-state_part_in_r²SCAN_eV": -0.48, "final-state_part_in_r²SCAN_eV": -3.74}], "in_r²SCAN": {"bader_charge_without_and_with_the_hole_e": [0.37, -0.29], "species'_gain_of_bader_electrons_with_the_hole": 0.48, "correction_for_the_hole's_images_already_included_eV": -0.01}}, {"line": "O 1s", "atom": "O3", "which_is": "O in AcOH, bonded to H and C, and to Ti of the surface", "atoms_like_it_with_itself": 1, "bond_lengths_ang": {"H": [0.97], "C": [1.48], "surface Ti": [2.15]}, "height_over_the_clean_face's_outermost_heavy_atom_ang": 1.9, "binding_energy_eV": {"r²SCAN": 533.9, "RPBE": 533.79, "PBEsol": 533.88}, "shifts": [{"from": "free AcOH's O bonded to H and C", "eV": {"r²SCAN": -2.47, "RPBE": -2.57, "PBEsol": -2.42}, "initial-state_part_in_r²SCAN_eV": 0.56, "final-state_part_in_r²SCAN_eV": -3.03}], "in_r²SCAN": {"bader_charge_without_and_with_the_hole_e": [-1.2, -0.78], "species'_gain_of_bader_electrons_with_the_hole": 0.46, "correction_for_the_hole's_images_already_included_eV": -0.01}}, {"line": "C 1s", "atom": "C4", "which_is": "C in AcOH, bonded to 3 H and C", "atoms_like_it_with_itself": 1, "bond_lengths_ang": {"H": [1.09, 1.09, 1.1], "C": [1.5]}, "height_over_the_clean_face's_outermost_heavy_atom_ang": 3.0, "binding_energy_eV": {"r²SCAN": 285.53, "RPBE": 285.51, "PBEsol": 285.46}, "shifts": [{"from": "free AcOH's C bonded to 3 H and C", "eV": {"r²SCAN": -2.28, "RPBE": -2.33, "PBEsol": -2.26}, "initial-state_part_in_r²SCAN_eV": 0.01, "final-state_part_in_r²SCAN_eV": -2.29}], "in_r²SCAN": {"bader_charge_without_and_with_the_hole_e": [0.0, -1.13], "species'_gain_of_bader_electrons_with_the_hole": 0.38, "correction_for_the_hole's_images_already_included_eV": -0.05}}, {"line": "Ti 2p3/2", "atom": "Ti5", "which_is": "surface Ti bonded to 8 Si, and to O of the species", "atoms_like_it_with_itself": 2, "bond_lengths_ang": {"Si": "2.55 to 2.92", "species O": [2.29]}, "height_over_the_clean_face's_outermost_heavy_atom_ang": 0.0, "binding_energy_eV": {"r²SCAN": 453.9, "RPBE": 453.9, "PBEsol": 453.87}, "shifts": [{"from": "the substrate's own line", "eV": {"r²SCAN": 0.54, "RPBE": 0.51, "PBEsol": 0.51}, "initial-state_part_in_r²SCAN_eV": 0.89, "final-state_part_in_r²SCAN_eV": -0.35}], "in_r²SCAN": {"bader_charge_without_and_with_the_hole_e": [1.28, 0.89], "range_of_the_like_atoms'_initial-state_shifts_from_this_one_eV": [0.0, 0.07], "correction_for_the_hole's_images_already_included_eV": 0.0}}, {"line": "Si 2p3/2", "atom": "Si6", "which_is": "surface Si bonded to 2 Si and 4 Ti, and to C of the species", "atoms_like_it_with_itself": 1, "bond_lengths_ang": {"Si": [2.51, 2.53], "Ti": [2.62, 2.64, 2.83, 2.92], "species C": [1.98]}, "height_over_the_clean_face's_outermost_heavy_atom_ang": 0.0, "binding_energy_eV": {"r²SCAN": 99.29, "RPBE": 99.37, "PBEsol": 99.44}, "shifts": [{"from": "the substrate's own line", "eV": {"r²SCAN": 0.31, "RPBE": 0.29, "PBEsol": 0.29}, "initial-state_part_in_r²SCAN_eV": 0.26, "final-state_part_in_r²SCAN_eV": 0.05}], "in_r²SCAN": {"bader_charge_without_and_with_the_hole_e": [0.11, -0.59], "correction_for_the_hole's_images_already_included_eV": 0.0}}, {"line": "Si 2p3/2", "atom": "Si7", "which_is": "surface Si bonded to 3 Si and 4 Ti, and to O of the species", "atoms_like_it_with_itself": 1, "bond_lengths_ang": {"Si": [2.51, 2.57, 2.61], "Ti": [2.58, 2.62, 2.69, 2.98], "species O": [1.83]}, "height_over_the_clean_face's_outermost_heavy_atom_ang": 0.0, "binding_energy_eV": {"r²SCAN": 99.8, "RPBE": 99.85, "PBEsol": 99.92}, "shifts": [{"from": "the substrate's own line", "eV": {"r²SCAN": 0.83, "RPBE": 0.78, "PBEsol": 0.77}, "initial-state_part_in_r²SCAN_eV": 0.81, "final-state_part_in_r²SCAN_eV": 0.02}], "in_r²SCAN": {"bader_charge_without_and_with_the_hole_e": [0.13, -0.41], "correction_for_the_hole's_images_already_included_eV": 0.0}}], "agreement_of_the_functionals": {"shifts_whose_sign_they_agree_on": 7, "shifts_whose_sign_they_disagree_on": 0, "their_mean_span": "0.11 eV, or 6% of the shifts' mean size"}, "clean_face's_top_atoms'_binding_energies_in_r²SCAN_eV": ["Si bonded to 2 Si and 4 Ti, 0.1 Å deep: 99.04", "Ti bonded to 8 Si, 0.1 Å deep: 453.74", "Ti bonded to 10 Si, 2.2 Å deep: 453.35", "Ti bonded to 10 Si, 2.1 Å deep: 453.68", "Si bonded to 2 Si and 5 Ti, 2.2 Å deep: 99.11"], "structure": {"about": "In Å, with z along the outward normal. The atoms with lines are numbered, and the rest of the species and the slab's nearest atoms follow.", "cell_ang": [[12.547, 0.0, 0.0], [-1.763, 12.492, 0.0], [0.0, 0.0, 21.0]], "atoms": ["O1 0.00 0.00 0.00", "C2 -0.32 -1.36 0.28", "O3 -1.78 -1.45 0.48", "C4 0.37 -1.79 1.54", "Ti5 1.77 0.03 -1.46", "Si6 0.04 -2.31 -1.42", "Si7 -0.85 0.68 -1.48", "H 0.07 -1.16 2.38", "H 1.45 -1.72 1.42", "H 0.12 -2.83 1.77", "H -2.06 -0.78 1.12", "Ti -2.71 -1.64 -1.45", "Si -1.31 1.79 -3.68", "Si 2.54 -2.46 -1.52", "Si 0.41 -3.43 -3.66", "Si 1.30 1.31 -3.62", "Si -3.41 0.85 -1.53", "Ti -0.45 -0.83 -3.54", "Si 2.26 -1.31 -3.64", "Si 0.84 2.67 -1.50", "Ti -1.84 3.10 -1.55", "Ti 0.98 -4.76 -1.56", "Si -1.73 -4.27 -1.49", "Si 3.65 1.94 -1.46", "Si 4.47 -0.45 -1.48", "Si -2.20 -2.94 -3.62", "Ti 4.05 0.75 -3.69", "Si -3.16 -0.32 -3.65"]}, "run_times": ["the ground state of a slab in VASP, in PBEsol and then RPBE and then r²SCAN (104 atoms): 2,226 s on 16 vCPUs (AMD EPYC).", "a core hole of a slab in VASP, in PBEsol and then RPBE and then r²SCAN, 7 runs (104 atoms): 2,153 to 5,353 s each on 16 vCPUs (AMD EPYC)."]}